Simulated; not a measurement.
{"formula": "MnRh2TeO8", "space_group": "P2/m", "property": "phonon spectrum", "method": {"name": "harmonic phonons by finite displacements in r²SCAN+U", "program": "Our DFT code for the forces and phonopy 4.13 for the interpolation, with our own scripts for the force constants and sums", "known_error": "In our tests of r²SCAN, 11 of 136 crystals with a measured structure had an imaginary mode, and in 7 crystals whose lowest mode was at 20i to 73i cm⁻¹, VASP's lay within 9 cm⁻¹ of it."}, "notes": ["The force constants are from frozen waves at 8 distinct wavevectors, on a superlattice that is at least 8 Å across. The softest waves were calculated again with more k-points.", "The electrons are smeared by 0.15 eV, which weakens any anomaly that comes from the Fermi surface.", "The zone's boundary is listed only where a wave doubles the cell.", "r²SCAN can invent an imaginary mode in a magnetic metal: in our test it gave a stable ferromagnet (hcp Co) a large one, in two programs.", "The k-points can move a metal's low modes far: in our tests a denser mesh raised one by half in one metal, and made a large imaginary one real in another.", "The dispersion's lines are in the reciprocal axes of the conventional cell, and run from Γ up to the wave that doubles the primitive cell. A point with * is interpolated, which is least sure for the lowest branches, and can make a real mode imaginary. On a superlattice under 10 Å across, a low mode with * can be off by half or more, as one was in our test of HfVGe.", "A negative frequency is an imaginary one.", "Wavevectors q are in the reciprocal axes of the conventional cell.", "The values leave out spin–orbit coupling.", "The remaining notes are on the crystal's structure and ground state.", "r²SCAN+U can choose the wrong magnetic order, or give one to a crystal that really has none."], "caution": "Some of these results are doubtful; see the notes after them.", "structure": {"cell": {"a": 4.478, "b": 6.205, "c": 4.593, "beta": 91.01}, "sites": [["Mn", "1a", 0, 0, 0], ["Rh", "2l", 0.5, 0.2461, 0.5], ["Te", "1b", 0, 0.5, 0], ["O", "2m", 0.2802, 0, 0.3251], ["O", "2n", 0.2787, 0.5, 0.3257], ["O", "4o", 0.2113, 0.2582, 0.8291]], "relaxed_in": "r²SCAN+U (U = 1.7 eV on Mn)", "starting_structure": "a calculated one from the Alexandria database"}, "values": {"has_imaginary_modes": true, "most_imaginary_frequency_cm-1": -60, "most_imaginary_at": "q = (0, 1/2, 1/2)", "highest_frequency_cm-1": 749, "optical_frequencies_at_gamma_cm-1": [115, 136, 136, 175, 196, 226, 235, 244, 259, 280, 288, 295, 299, 313, 339, 341, 370, 371, 496, 512, 525, 532, 547, 548, 552, 569, 586, 591, 617, 668, 688, 717, 731], "frequencies_at_zone_boundary_cm-1": {"q = (0, 1/2, 1/2)": [-60, 148, 156, 161, 173, 174, 188, 190, 213, 248, 251, 254, 254, 263, 287, 302, 309, 318, 324, 341, 387, 441, 512, 515, 516, 549, 568, 576, 595, 616, 624, 640, 661, 693, 698, 706], "q = (0, 1/2, 0)": [47, 109, 110, 130, 152, 172, 183, 228, 235, 237, 255, 267, 269, 283, 296, 310, 310, 318, 331, 371, 400, 433, 466, 518, 535, 539, 560, 561, 582, 585, 597, 614, 652, 698, 727, 729], "q = (1/2, 1/2, 1/2)": [95, 152, 158, 160, 188, 200, 208, 219, 234, 243, 243, 247, 253, 266, 270, 304, 326, 331, 336, 341, 420, 437, 477, 521, 538, 545, 550, 566, 570, 596, 615, 621, 653, 694, 724, 725], "q = (1/2, 0, 1/2)": [106, 123, 137, 142, 144, 155, 201, 205, 226, 238, 256, 256, 257, 265, 274, 277, 311, 339, 360, 360, 385, 489, 517, 520, 533, 548, 554, 570, 578, 581, 601, 613, 662, 689, 714, 729], "q = (1/2, 0, 0)": [110, 123, 131, 149, 166, 205, 205, 207, 220, 228, 235, 241, 265, 274, 285, 285, 340, 362, 365, 366, 368, 442, 495, 518, 537, 550, 571, 578, 607, 616, 627, 630, 662, 684, 686, 705], "q = (0, 0, 1/2)": [114, 137, 151, 157, 159, 172, 202, 207, 209, 215, 226, 250, 259, 271, 292, 302, 336, 362, 368, 371, 376, 423, 493, 522, 540, 555, 567, 581, 606, 615, 627, 630, 666, 688, 690, 707], "q = (1/2, 1/2, 0)": [120, 159, 161, 163, 163, 178, 186, 196, 210, 214, 217, 251, 260, 285, 294, 308, 313, 319, 331, 339, 368, 429, 507, 518, 524, 541, 573, 575, 594, 621, 623, 638, 654, 692, 695, 706]}, "dispersion_cm-1": {"(ζ, 0, 0)": {"ζ = 0": [0, 0, 0, 115, 136, 136, 175, 196, 226, 235, 244, 259, 280, 288, 295, 299, 313, 339, 341, 370, 371, 496, 512, 525, 532, 547, 548, 552, 569, 586, 591, 617, 668, 688, 717, 731], "ζ = 1/4*": [65, 94, 97, 125, 157, 167, 192, 203, 217, 232, 247, 265, 282, 283, 293, 307, 317, 319, 350, 371, 372, 468, 512, 513, 536, 540, 570, 579, 580, 594, 610, 612, 667, 686, 705, 722], "ζ = 1/2": [110, 123, 131, 149, 166, 205, 205, 207, 220, 228, 235, 241, 265, 274, 285, 285, 340, 362, 365, 366, 368, 442, 495, 518, 537, 550, 571, 578, 607, 616, 627, 630, 662, 684, 686, 705]}, "(0, ζ, 0)": {"ζ = 0": [0, 0, 0, 115, 136, 136, 175, 196, 226, 235, 244, 259, 280, 288, 295, 299, 313, 339, 341, 370, 371, 496, 512, 525, 532, 547, 548, 552, 569, 586, 591, 617, 668, 688, 717, 731], "ζ = 1/4*": [29, 60, 99, 125, 132, 159, 183, 221, 231, 251, 257, 258, 275, 283, 288, 306, 327, 327, 336, 351, 372, 464, 489, 521, 540, 544, 554, 557, 577, 582, 598, 614, 660, 693, 721, 731], "ζ = 1/2": [47, 109, 110, 130, 152, 172, 183, 228, 235, 237, 255, 267, 269, 283, 296, 310, 310, 318, 331, 371, 400, 433, 466, 518, 535, 539, 560, 561, 582, 585, 597, 614, 652, 698, 727, 729]}, "(0, 0, ζ)": {"ζ = 0": [0, 0, 0, 115, 136, 136, 175, 196, 226, 235, 244, 259, 280, 288, 295, 299, 313, 339, 341, 370, 371, 496, 512, 525, 532, 547, 548, 552, 569, 586, 591, 617, 668, 688, 717, 731], "ζ = 1/4*": [65, 92, 115, 140, 162, 162, 168, 202, 218, 231, 247, 255, 280, 282, 290, 303, 316, 331, 355, 371, 377, 453, 511, 529, 535, 541, 569, 579, 579, 591, 611, 614, 668, 688, 707, 723], "ζ = 1/2": [114, 137, 151, 157, 159, 172, 202, 207, 209, 215, 226, 250, 259, 271, 292, 302, 336, 362, 368, 371, 376, 423, 493, 522, 540, 555, 567, 581, 606, 615, 627, 630, 666, 688, 690, 707]}}, "density_of_states": {"bin_width_cm-1": 40, "percent_of_modes": [0, 1, 3, 7, 8, 9, 10, 8, 8, 4, 2, 1, 3, 8, 10, 6, 3, 6, 2], "percent_imaginary": "<0.1"}, "mean_frequency_cm-1": null, "zero_point_energy_meV_per_atom": null, "vibrational_entropy_J_per_K_mol_atoms": null, "isochoric_heat_capacity_J_per_K_mol_atoms": null}, "ground_state": {"method": "r²SCAN+U", "program": "our DFT code", "energy_above_hull_meV_per_atom": 38, "magnetic_order": "ferromagnetic", "kind_of_order_is_decided_in_this_method": false}, "notes_on_the_results": {"notes": ["There are imaginary modes at 1 of the 8 wavevectors that were calculated. The lowest calculated mode is 60i cm⁻¹ at q = (0, 1/2, 1/2). It has 87% of its kinetic energy on O. O moves furthest. So the crystal, as calculated, would distort at 0 K, unless zero-point motion prevents it. Heat can make such a structure stable, which harmonic phonons can't show.", "The sums over the modes don't count as values, since they need every mode to be real. With every imaginary mode taken as a real one of the same size, the sums over the zone give a mean frequency of 387 cm⁻¹, a zero-point energy of 71.9 meV per atom, and at 298 K an entropy of 16.8 and a heat capacity of 18.4 J/(K·mol of atoms). The lowest gap in the spectrum runs from 640 to 651 cm⁻¹.", "It's calculated as a metal, without LO–TO splitting, so if the real crystal has a gap, the top of each band of modes may be too low.", "The forces are those of its calculated ferromagnetic order at 0 K.", "The remaining notes are on the crystal's structure and ground state.", "The crystal comes out as a metal with its U, which suits insulators: a U favours moments, and an order of charges or orbitals that would open a gap can be missed."]}, "run_times": {"this_property": ["Our DFT code, r²SCAN+U single point, 112 runs (spin-polarised): from 21 s (12 atoms, 512 k-points) to 4.2 min (24 atoms, 600 k-points) on 16 vCPUs, summing to 2.5 h.", "phonopy, phonon spectrum and thermal properties from given force constants (12 atoms): 2 s on 4 vCPUs (AMD EPYC).", "phonopy, phonon density of states from given force constants (12 atoms): 1 s on 4 vCPUs (AMD EPYC).", "phonopy, phonon dispersion from given force constants (12 atoms): 1 s on 4 vCPUs (AMD EPYC).", "Together these used 40 vCPU-hours."]}}